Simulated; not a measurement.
{"formula": "Hf2Zn2C", "space_group": "R-3m", "property": "orbital make-up of the electronic states", "method": {"name": "r²SCAN, with Löwdin's projections of the states", "program": "our DFT code", "known_error": "In our tests on 61 crystals, our DFT code and VASP agreed within 0.05 eV on a centre and 1 point on a share nine times in ten, but another choice of orbitals often changes a share by 10 to 60% of itself, and typically moves a centre by 0.1 eV, or by 0.3 for an early metal's d and 0.7 for a metal's p."}, "notes": ["Our DFT code projects the states on free atoms' orbitals, made orthogonal by Löwdin's method, and our own script averages over energy, so counts and shares are approximate.", "A shell's centre is the mean energy of the middle 80% of its filled states, over all its element's atoms, and its marks are the means around their 10% and 90% points. Its count includes its share of the bonds, so a formally empty shell has one too.", "In our tests against measurement (in arXiv:1505.05245 and arXiv:2007.11150), r²SCAN put the d states of Zn and Cd 1.6 to 3.2 eV too high.", "Energies are from the Fermi level, and states are counted down to −17 eV. A shell may have gaps between its marks, so its centre is a mean and needn't be a level. Weight in a distant band can pull a mark far out, and the centre too.", "Densities of states are of both spins, and are converged to about 5%, except beside narrow peaks and in dips. Those at the Fermi level are averaged over about 0.1 eV, so beside a steep edge they take in its tail.", "The rest of the states lies in shells that aren't named, such as most elements' outer s, or in no orbital, as between the atoms. Most metals' empty p shells aren't projected on, so their neighbours' counts and shares take in part of that weight.", "These states are calculated without spin–orbit coupling, which would split Hf 5d."], "structure": {"cell": {"a": 3.223, "c": 26.854}, "sites": [["Hf", "6c", 0, 0, 0.3805], ["Zn", "6c", 0, 0, 0.1317], ["C", "3a", 0, 0, 0]], "relaxed_in": "r²SCAN", "starting_structure": "a guess, made by putting other elements into a known structure and scaling its cell"}, "values": {"filled_shells": {"Hf 5d": {"electrons_per_atom": 3.1, "centre_eV": -2.82, "lower_mark_eV": null, "upper_mark_eV": -0.6}, "Zn 3d": {"electrons_per_atom": 10.0, "centre_eV": -7.6, "lower_mark_eV": -8.0, "upper_mark_eV": -7.3}, "C 2p": {"electrons_per_atom": 3.3, "centre_eV": -3.7, "lower_mark_eV": -5.5, "upper_mark_eV": -2.5}}, "states_at_the_fermi_level_per_eV_per_atom": 0.29, "mean_states_per_eV_per_atom_in_ranges_from_the_fermi_level": {"−1.5 to 0 eV": 0.44, "−0.3 to 0 eV": 0.24, "0 to 0.3 eV": 0.39, "0 to 1.5 eV": 0.48}, "shares_at_the_fermi_level_percent": {"Hf 5d": 59, "C 2p": 6, "Zn 3d": 1, "the rest": 34}, "states_at_the_fermi_level_per_eV_per_atom_of_its_element": {"Hf 5d": 0.42, "Zn 3d": 0.004, "C 2p": 0.091}}, "ground_state": {"method": "r²SCAN", "program": "our DFT code", "energy_above_hull_meV_per_atom": 172, "magnetic_order": "none"}, "notes_on_the_results": {"notes": ["Part of Hf 5d lies far down, among the s bands, which pull its lower mark down to −7.8 eV, so that isn't given as a value.", "Within 1.5 eV of the Fermi level the density of states, per eV and atom and averaged over about 0.1 eV, is highest (0.82) at +1.10 eV. Within 1.5 eV of the Fermi level it is lowest (0.24) at −0.20 eV."]}, "run_times": {"this_property": ["Our DFT code, r²SCAN single point with density of states (5 atoms, 13×13×13 k-mesh, 24×24×24 k-mesh for the density of states): 30 s on 16 vCPUs (Intel Xeon)."]}}